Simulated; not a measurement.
{"material": "In₀.₃₇₅Al₀.₅₆₂₅Ga₀.₀₆₂₅N/In₀.₃₇₅Al₀.₁₈₇₅Ga₀.₄₃₇₅N on ZnO(0001)", "family": "junctions of wurtzite nitrides and oxides", "design": {"substrate": "ZnO", "face": "0001", "first": "In0.375Al0.5625Ga0.0625N", "second": "In0.375Al0.1875Ga0.4375N"}, "junction": "In₀.₃₇₅Al₀.₅₆₂₅Ga₀.₀₆₂₅N/In₀.₃₇₅Al₀.₁₈₇₅Ga₀.₄₃₇₅N on ZnO(0001)", "substrate": "ZnO", "face": "0001", "method": "VASP 6.6.1, with our DFT code for larger cells. Each layer is strained to the substrate's lattice and relaxed in r²SCAN+rVV10. Its band edges are HSE06's, plus the shift that spin–orbit coupling gives the valence edge in r²SCAN. A superlattice of the two, relaxed in r²SCAN, lines them up. An alloy's conduction edge is the centre of its lowest unfolded valley. For both layers, our DFT code then relaxed the small cell and several random ones of 256 atoms in r²SCAN+rVV10, under the same strain, and calculated their levels in HSE06. The random cells' mean edges take the place of the small cell's. They are lined up with that cell by the mean potential at their atoms. The two programs' energies are matched at the small cell's highest filled and lowest empty levels, and our DFT code's unfolded weights are scaled to match VASP's in the small cell. The superlattice, the spin–orbit shift and the structures that are shown are the small cell's.", "check_against_measurements": {"summary": "Against ten measured wurtzite junctions, all with GaN or ZnO as one side, changes in the barrier for holes were worse than predicting none. That comes from ScAlN on GaN, which missed a second-hand value (Jin et al., 2020, as quoted by Lonergan et al., 2026) by 0.79 eV. Our DFT code gives the same barrier within 0.01, and the cause is unchecked. Scandium was left out of these rules after that was seen. The other nine missed by 0.07 on average, where their measured barriers average only 0.11 and none is over 0.25, so they miss the bar too. Of four barriers for electrons, two came out at about half the measured value, and one at over twice it. Larger barriers are unchecked, and the gaps weren't scored.", "properties": {"barrier for electrons": {"bar": "missed, with only four measured junctions against the six needed, which were 0.18 eV off on barriers that average 0.33", "least_change_taken_as_resolved": "0.35 eV"}, "barrier for holes": {"bar": "missed, with an error in a change of 0.25 eV, or 0.09 without one junction with scandium, where predicting no change has 0.17 and the bar is half of that", "least_change_taken_as_resolved": "0.35 eV"}}, "failed": {"barrier for holes, counting one junction with scandium, which was then left out of the family": "an error in a change of 0.25 eV, against a bar of 0.09 and 0.17 for predicting no change"}}, "limits": "The atoms are at rest and the interfaces abrupt. Each layer is taken as coherent and uniform, whether or not it could be grown so. This method's gaps are mostly too small, by up to about 0.3 eV in cubic III–V compounds, 0.5 in cubic II–VI ones and 0.9 in ZnO, so it can close a narrow gap that is really open. On this polar face the layers' polarisation gives them fields. The barriers are the steps at the interfaces, without those. In both layers, the small cell lines indium up in a chain, which tends to lift and split its top valence levels. That is why the edges are from larger cells. The splitting and the structures that are shown, the superlattice's too, have the chain, and aren't the random alloy's. The random cells' standard errors are only from the scatter between them, and their edges aren't known to have converged with their size. In the first layer, the highest level of some random cells is a tail state with little of Γ's weight, and their band itself lies lower. The line-up is the mean over two cuts of the alloy's cell, of which the first is shown. The check against measurements was made without the larger cells, so it doesn't test that step.", "definition": "A barrier is the step in energy that a carrier meets in passing from the first layer into the second, as the mean of the superlattice's two interfaces. For electrons it is the second layer's conduction edge less the first's, and for holes the first layer's valence edge less the second's.", "barriers_eV": {"HSE06": {"electrons": -0.348, "holes": -0.237}, "HSE06 with spin–orbit coupling": {"electrons": -0.348, "holes": -0.243}}, "alignment_as_calculated": "of type I, with both carriers in the second layer, though its smaller barrier is near enough to zero for the method's error to change the type", "fields_along_0001_in_the_superlattices_layers_MV_per_cm": [2.6, -1.5], "first_layer": {"material": "In0.375Al0.5625Ga0.0625N", "cell": "one special quasirandom structure of 32 atoms, and 12 random cells of 256 for its edges", "unstrained_a_by_Vegards_law_A": 3.272, "mean_strain_in_plane_percent": -1.34, "strain_along_growth_axis_percent": 1.37, "mean_tensile_stress_in_plane_GPa": -4.5, "mean_bond_lengths_A": {"Al–N": 1.915, "Ga–N": 1.969, "In–N": 2.106}, "band_gap_eV": {"HSE06": 2.835, "HSE06 with spin–orbit coupling": 2.836}, "standard_errors_of_the_random_cells_mean_eV": {"valence_edge": 0.016, "conduction_edge": 0.006, "gap": 0.02}, "small_cells_HSE06_valleys_above_its_own_conduction_edge_eV": {"Γ": [0.0], "U": [2.19, 2.28, 2.19], "K": [2.83], "M": [3.14, 3.12, 3.14]}, "small_cells_r2SCAN_splitting_of_top_two_valence_bands_by_strain_and_its_low_symmetry_eV": 0.217, "small_cells_own_highest_level_above_the_valence_edge_eV": 0.167, "structure_before_relaxing": {"cell_A": [[6.456, 0.0, 0.0], [-3.228, 5.591, 0.0], [0.0, 0.0, 10.61]], "symbols": ["In", "N", "Al", "N", "Al", "N", "Al", "N", "Al", "N", "In", "N", "In", "N", "Al", "N", "In", "N", "Al", "N", "Ga", "N", "Al", "N", "Al", "N", "In", "N", "In", "N", "Al", "N"], "positions_A": [[0.0, 1.864, 1.326], [0.0, 1.864, 3.316], [1.614, 0.932, 3.979], [1.614, 0.932, 0.663], [0.0, 1.864, 6.631], [0.0, 1.864, 8.62], [1.614, 0.932, 9.284], [1.614, 0.932, 5.968], [-1.614, 4.659, 1.326], [-1.614, 4.659, 3.316], [0.0, 3.727, 3.979], [0.0, 3.727, 0.663], [-1.614, 4.659, 6.631], [-1.614, 4.659, 8.62], [0.0, 3.727, 9.284], [0.0, 3.727, 5.968], [3.228, 1.864, 1.326], [3.228, 1.864, 3.316], [4.842, 0.932, 3.979], [4.842, 0.932, 0.663], [3.228, 1.864, 6.631], [3.228, 1.864, 8.62], [4.842, 0.932, 9.284], [4.842, 0.932, 5.968], [1.614, 4.659, 1.326], [1.614, 4.659, 3.316], [3.228, 3.727, 3.979], [3.228, 3.727, 0.663], [1.614, 4.659, 6.631], [1.614, 4.659, 8.62], [3.228, 3.727, 9.284], [3.228, 3.727, 5.968]]}, "structure_after_relaxing": {"cell_A": [[6.456, 0.0, 0.0], [-3.228, 5.591, 0.0], [0.0, 0.0, 10.669]], "symbols": ["In", "N", "Al", "N", "Al", "N", "Al", "N", "Al", "N", "In", "N", "In", "N", "Al", "N", "In", "N", "Al", "N", "Ga", "N", "Al", "N", "Al", "N", "In", "N", "In", "N", "Al", "N"], "positions_A": [[-0.0, 1.832, 1.336], [-0.0, 1.727, 3.462], [1.611, 0.939, 4.028], [1.61, 0.811, 0.487], [0.0, 1.845, 6.68], [-0.0, 1.847, 8.658], [1.609, 0.919, 9.308], [1.575, 1.032, 5.96], [-1.613, 4.698, 1.217], [-1.61, 4.87, 3.128], [0.0, 3.78, 3.953], [0.0, 3.845, 0.637], [-1.613, 4.665, 6.782], [-1.615, 4.628, 8.9], [0.0, 3.706, 9.398], [-0.0, 3.575, 6.06], [3.228, 1.824, 1.334], [3.228, 1.72, 3.469], [4.845, 0.939, 4.028], [4.846, 0.811, 0.487], [3.228, 1.839, 6.687], [3.228, 1.849, 8.718], [4.847, 0.919, 9.308], [4.881, 1.032, 5.96], [1.613, 4.698, 1.217], [1.61, 4.87, 3.128], [3.228, 3.779, 3.931], [3.228, 3.844, 0.648], [1.613, 4.665, 6.782], [1.615, 4.628, 8.9], [3.228, 3.711, 9.411], [3.228, 3.611, 6.03]]}}, "second_layer": {"material": "In0.375Al0.1875Ga0.4375N", "cell": "one special quasirandom structure of 32 atoms, and 6 random cells of 256 for its edges", "unstrained_a_by_Vegards_law_A": 3.302, "mean_strain_in_plane_percent": -2.24, "strain_along_growth_axis_percent": 1.64, "mean_tensile_stress_in_plane_GPa": -8.3, "mean_bond_lengths_A": {"Al–N": 1.898, "Ga–N": 1.955, "In–N": 2.106}, "band_gap_eV": {"HSE06": 2.249, "HSE06 with spin–orbit coupling": 2.244}, "standard_errors_of_the_random_cells_mean_eV": {"valence_edge": 0.016, "conduction_edge": 0.009, "gap": 0.025}, "small_cells_HSE06_valleys_above_its_own_conduction_edge_eV": {"Γ": [0.0], "U": [2.46, 2.5, 2.52], "K": [3.36], "M": [3.55, 3.59, 3.61]}, "small_cells_r2SCAN_splitting_of_top_two_valence_bands_by_strain_and_its_low_symmetry_eV": 0.032, "small_cells_own_highest_level_above_the_valence_edge_eV": 0.035, "structure_before_relaxing": {"cell_A": [[6.456, 0.0, 0.0], [-3.228, 5.591, 0.0], [0.0, 0.0, 10.828]], "symbols": ["In", "N", "Ga", "N", "In", "N", "Ga", "N", "In", "N", "Ga", "N", "In", "N", "Al", "N", "In", "N", "Al", "N", "Ga", "N", "Ga", "N", "Al", "N", "In", "N", "Ga", "N", "Ga", "N"], "positions_A": [[0.0, 1.864, 1.354], [0.0, 1.864, 3.384], [1.614, 0.932, 4.061], [1.614, 0.932, 0.677], [0.0, 1.864, 6.768], [0.0, 1.864, 8.798], [1.614, 0.932, 9.475], [1.614, 0.932, 6.091], [-1.614, 4.659, 1.354], [-1.614, 4.659, 3.384], [0.0, 3.727, 4.061], [0.0, 3.727, 0.677], [-1.614, 4.659, 6.768], [-1.614, 4.659, 8.798], [0.0, 3.727, 9.475], [0.0, 3.727, 6.091], [3.228, 1.864, 1.354], [3.228, 1.864, 3.384], [4.842, 0.932, 4.061], [4.842, 0.932, 0.677], [3.228, 1.864, 6.768], [3.228, 1.864, 8.798], [4.842, 0.932, 9.475], [4.842, 0.932, 6.091], [1.614, 4.659, 1.354], [1.614, 4.659, 3.384], [3.228, 3.727, 4.061], [3.228, 3.727, 0.677], [1.614, 4.659, 6.768], [1.614, 4.659, 8.798], [3.228, 3.727, 9.475], [3.228, 3.727, 6.091]]}, "structure_after_relaxing": {"cell_A": [[6.456, 0.0, 0.0], [-3.228, 5.591, 0.0], [0.0, 0.0, 10.857]], "symbols": ["In", "N", "Ga", "N", "In", "N", "Ga", "N", "In", "N", "Ga", "N", "In", "N", "Al", "N", "In", "N", "Al", "N", "Ga", "N", "Ga", "N", "Al", "N", "In", "N", "Ga", "N", "Ga", "N"], "positions_A": [[-0.015, 1.866, 1.399], [-0.042, 1.838, 3.568], [1.64, 0.935, 4.131], [1.609, 0.956, 0.511], [-0.017, 1.869, 6.795], [-0.017, 1.914, 8.943], [1.615, 0.945, 9.481], [1.717, 0.982, 6.053], [-1.606, 4.656, 1.326], [-1.532, 4.714, 3.465], [0.037, 3.765, 4.055], [0.141, 3.789, 0.549], [-1.565, 4.654, 6.871], [-1.575, 4.623, 9.005], [0.027, 3.733, 9.535], [0.128, 3.793, 5.98], [3.244, 1.86, 1.369], [3.27, 1.751, 3.49], [4.815, 0.893, 4.092], [4.845, 0.783, 0.556], [3.243, 1.835, 6.808], [3.236, 1.852, 8.794], [4.831, 0.906, 9.485], [4.752, 0.851, 6.012], [1.596, 4.671, 1.283], [1.528, 4.769, 3.224], [3.175, 3.751, 4.138], [3.081, 3.799, 0.579], [1.598, 4.665, 6.827], [1.558, 4.64, 8.796], [3.188, 3.722, 9.48], [3.143, 3.677, 6.256]]}}, "superlattice_before_relaxing": {"cell_A": [[6.456, 0.0, 0.0], [-3.228, 5.591, 0.0], [0.0, 0.0, 32.288]], "symbols": ["In", "N", "Al", "N", "Al", "N", "Al", "N", "Al", "N", "In", "N", "In", "N", "Al", "N", "In", "N", "Al", "N", "Ga", "N", "Al", "N", "Al", "N", "In", "N", "In", "N", "Al", "N", "In", "N", "Al", "N", "Al", "N", "In", "N", "In", "N", "Al", "N", "Al", "N", "In", "N", "In", "N", "Ga", "N", "In", "N", "Ga", "N", "In", "N", "Ga", "N", "In", "N", "Al", "N", "In", "N", "Al", "N", "Ga", "N", "Ga", "N", "Al", "N", "In", "N", "Ga", "N", "Ga", "N", "In", "N", "Ga", "N", "In", "N", "Ga", "N", "In", "N", "Al", "N", "Al", "N", "In", "N"], "positions_A": [[-0.0, 1.832, 1.336], [-0.0, 1.727, 3.462], [1.611, 0.939, 4.028], [1.61, 0.811, 0.487], [-0.0, 1.845, 6.68], [-0.0, 1.847, 8.658], [1.609, 0.919, 9.308], [1.575, 1.032, 5.96], [-1.613, 4.698, 1.217], [-1.61, 4.87, 3.128], [0.0, 3.78, 3.953], [-0.0, 3.845, 0.637], [-1.613, 4.665, 6.782], [-1.615, 4.628, 8.9], [-0.0, 3.706, 9.398], [-0.0, 3.575, 6.06], [3.228, 1.824, 1.334], [3.228, 1.72, 3.469], [4.845, 0.939, 4.028], [4.846, 0.811, 0.487], [3.228, 1.839, 6.687], [3.228, 1.849, 8.718], [4.847, 0.919, 9.308], [4.881, 1.032, 5.96], [1.613, 4.698, 1.217], [1.61, 4.87, 3.128], [3.228, 3.779, 3.931], [3.228, 3.844, 0.648], [1.613, 4.665, 6.782], [1.615, 4.628, 8.9], [3.228, 3.711, 9.411], [3.228, 3.611, 6.03], [-0.0, 1.832, 12.005], [-0.0, 1.727, 14.131], [1.611, 0.939, 14.696], [1.61, 0.811, 11.155], [-1.613, 4.698, 11.886], [-1.61, 4.87, 13.796], [0.0, 3.78, 14.622], [-0.0, 3.845, 11.306], [3.228, 1.824, 12.003], [3.228, 1.72, 14.138], [4.845, 0.939, 14.696], [4.846, 0.811, 11.155], [1.613, 4.698, 11.886], [1.61, 4.87, 13.796], [3.228, 3.779, 14.599], [3.228, 3.844, 11.317], [-0.015, 1.866, 17.402], [-0.042, 1.838, 19.571], [1.64, 0.935, 20.134], [1.609, 0.956, 16.514], [-0.017, 1.869, 22.798], [-0.017, 1.914, 24.946], [1.615, 0.945, 25.484], [1.717, 0.982, 22.056], [-1.606, 4.656, 17.329], [-1.532, 4.714, 19.468], [0.037, 3.765, 20.058], [0.141, 3.789, 16.552], [-1.565, 4.654, 22.874], [-1.575, 4.623, 25.007], [0.027, 3.733, 25.538], [0.128, 3.793, 21.983], [3.244, 1.86, 17.371], [3.27, 1.751, 19.493], [4.815, 0.893, 20.095], [4.845, 0.783, 16.559], [3.243, 1.835, 22.81], [3.236, 1.852, 24.797], [4.831, 0.906, 25.488], [4.752, 0.851, 22.014], [1.596, 4.671, 17.286], [1.528, 4.769, 19.227], [3.175, 3.751, 20.141], [3.081, 3.799, 16.581], [1.598, 4.665, 22.83], [1.558, 4.64, 24.798], [3.188, 3.722, 25.482], [3.143, 3.677, 22.259], [-0.015, 1.866, 28.259], [-0.042, 1.838, 30.428], [1.64, 0.935, 30.991], [1.609, 0.956, 27.371], [-1.606, 4.656, 28.186], [-1.532, 4.714, 30.325], [0.037, 3.765, 30.915], [0.141, 3.789, 27.409], [3.244, 1.86, 28.228], [3.27, 1.751, 30.35], [4.815, 0.893, 30.952], [4.845, 0.783, 27.416], [1.596, 4.671, 28.143], [1.528, 4.769, 30.084], [3.175, 3.751, 30.998], [3.081, 3.799, 27.438]]}, "superlattice_after_relaxing": {"cell_A": [[6.456, 0.0, 0.0], [-3.228, 5.591, 0.0], [0.0, 0.0, 32.288]], "symbols": ["In", "N", "Al", "N", "Al", "N", "Al", "N", "Al", "N", "In", "N", "In", "N", "Al", "N", "In", "N", "Al", "N", "Ga", "N", "Al", "N", "Al", "N", "In", "N", "In", "N", "Al", "N", "In", "N", "Al", "N", "Al", "N", "In", "N", "In", "N", "Al", "N", "Al", "N", "In", "N", "In", "N", "Ga", "N", "In", "N", "Ga", "N", "In", "N", "Ga", "N", "In", "N", "Al", "N", "In", "N", "Al", "N", "Ga", "N", "Ga", "N", "Al", "N", "In", "N", "Ga", "N", "Ga", "N", "In", "N", "Ga", "N", "In", "N", "Ga", "N", "In", "N", "Al", "N", "Al", "N", "In", "N"], "positions_A": [[-0.009, 1.824, 1.285], [0.004, 1.716, 3.428], [1.618, 0.945, 4.028], [1.621, 0.771, 0.531], [0.006, 1.852, 6.687], [0.003, 1.851, 8.645], [1.612, 0.927, 9.296], [1.576, 1.048, 5.949], [-1.588, 4.688, 1.294], [-1.583, 4.865, 3.174], [0.01, 3.752, 3.98], [0.02, 3.864, 0.645], [-1.611, 4.68, 6.763], [-1.614, 4.64, 8.873], [0.0, 3.714, 9.368], [0.005, 3.578, 6.073], [3.261, 1.775, 1.335], [3.239, 1.716, 3.468], [4.853, 0.947, 4.042], [4.858, 0.734, 0.436], [3.231, 1.849, 6.68], [3.228, 1.856, 8.696], [4.847, 0.928, 9.288], [4.889, 1.047, 5.959], [1.613, 4.69, 1.301], [1.601, 4.875, 3.177], [3.236, 3.773, 3.922], [3.236, 3.845, 0.838], [1.623, 4.676, 6.765], [1.616, 4.638, 8.874], [3.23, 3.72, 9.379], [3.234, 3.617, 6.018], [-0.007, 1.85, 11.973], [-0.017, 1.747, 14.099], [1.603, 0.919, 14.589], [1.613, 0.823, 11.141], [-1.616, 4.695, 11.843], [-1.62, 4.839, 13.741], [0.006, 3.803, 14.615], [-0.003, 3.852, 11.258], [3.233, 1.849, 11.979], [3.233, 1.75, 14.113], [4.84, 0.896, 14.622], [4.841, 0.822, 11.127], [1.612, 4.698, 11.832], [1.608, 4.848, 13.718], [3.209, 3.812, 14.627], [3.228, 3.853, 11.266], [-0.016, 1.795, 17.399], [-0.05, 1.83, 19.583], [1.631, 0.948, 20.173], [1.59, 0.876, 16.435], [-0.027, 1.874, 22.816], [-0.019, 1.923, 24.957], [1.615, 0.956, 25.481], [1.713, 1.001, 22.087], [-1.614, 4.661, 17.462], [-1.545, 4.719, 19.57], [0.032, 3.758, 20.089], [0.124, 3.771, 16.742], [-1.572, 4.662, 22.868], [-1.577, 4.634, 25.004], [0.027, 3.745, 25.522], [0.127, 3.792, 22.009], [3.225, 1.788, 17.339], [3.256, 1.734, 19.482], [4.803, 0.903, 20.124], [4.844, 0.727, 16.509], [3.239, 1.848, 22.835], [3.238, 1.863, 24.812], [4.831, 0.915, 25.495], [4.741, 0.865, 22.036], [1.59, 4.672, 17.384], [1.517, 4.784, 19.297], [3.155, 3.727, 20.154], [3.083, 3.788, 16.766], [1.596, 4.675, 22.836], [1.559, 4.654, 24.8], [3.187, 3.734, 25.474], [3.137, 3.681, 22.274], [-0.008, 1.891, 28.231], [-0.032, 1.867, 30.394], [1.628, 0.916, 30.92], [1.614, 0.967, 27.367], [-1.601, 4.656, 28.143], [-1.521, 4.703, 30.266], [0.026, 3.782, 30.933], [0.15, 3.804, 27.382], [3.243, 1.876, 28.221], [3.268, 1.768, 30.35], [4.836, 0.89, 30.871], [4.847, 0.794, 27.424], [1.597, 4.674, 28.125], [1.524, 4.755, 30.06], [3.191, 3.781, 30.983], [3.079, 3.808, 27.425]]}, "run_times": ["r²SCAN+rVV10 relaxation of the 32-atom cell in our DFT code, 2 runs (32 atoms): 30 to 41 s each on 16 vCPUs (Intel Xeon).", "HSE06 levels of the 32-atom cell in our DFT code, 2 runs (32 atoms): 45 to 53 s each on 16 vCPUs (Intel Xeon).", "r²SCAN+rVV10 relaxation of a random cell of 256 atoms in our DFT code, 18 runs (256 atoms): 136 to 699 s each on 32 vCPUs (AMD EPYC, Intel Xeon).", "HSE06 levels of a random cell of 256 atoms in our DFT code, 12 runs (256 atoms): 110 to 426 s each on 32 vCPUs (AMD EPYC, Intel Xeon).", "HSE06 levels of a random cell of 256 atoms in our DFT code, 6 runs (256 atoms): 14 to 20 s each on one H100."]}